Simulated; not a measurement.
{"formula": "BaSi2", "space_group": "Pnma", "property": "orbital make-up of the electronic states", "method": {"name": "r²SCAN, with Löwdin's projections of the states", "program": "our DFT code", "known_error": "In our tests on 61 crystals, our DFT code and VASP agreed within 0.05 eV on a centre and 1 point on a share nine times in ten, but another choice of orbitals often changes a share by 10 to 60% of itself, and typically moves a centre by 0.1 eV, or by 0.3 for an early metal's d and 0.7 for a metal's p."}, "notes": ["Our DFT code projects the states on free atoms' orbitals, made orthogonal by Löwdin's method, and our own script averages over energy, so counts and shares are approximate.", "A shell's centre is the mean energy of the middle 80% of its filled states, over all its element's atoms, and its marks are the means around their 10% and 90% points. Its count includes its share of the bonds, so a formally empty shell has one too.", "Energies are from the valence-band top, and states are counted down to −17 eV. A shell may have gaps between its marks, so its centre is a mean and needn't be a level. Weight in a distant band can pull a mark far out, and the centre too.", "The shares of the highest filled and the lowest empty state are means over any states that are degenerate with them. Those within 0.3 eV can differ, since a flatter band nearby can outweigh that state.", "The rest of the states lies in shells that aren't named, such as most elements' outer s, or in no orbital, as between the atoms. Most metals' empty p shells aren't projected on, so their neighbours' counts and shares take in part of that weight.", "The empty d shell of Ba is projected on for the shares, and not for the counts.", "The d shell of Ba is wide enough to take in part of the neighbours' states, so its weight in the filled states can be too high.", "These states are calculated without spin–orbit coupling, which would split Ba 5p."], "caution": "The crystal's structure or ground state is in some doubt; see the notes after the results.", "values": {"filled_shells": {"Ba 5p": {"electrons_per_atom": 6.0, "centre_eV": -13.34, "lower_mark_eV": -13.5, "upper_mark_eV": -13.0}, "Si 3p": {"electrons_per_atom": 3.1, "centre_eV": -2.19, "lower_mark_eV": -7.7, "upper_mark_eV": -0.6}}, "shares_within_0.3_eV_of_the_valence_band_top_percent": {"Si 3p": 81, "Ba 5d": 11, "the rest": 7}, "shares_within_0.3_eV_of_the_conduction_band_bottom_percent": {"Ba 5d": 55, "Si 3p": 38, "the rest": 7}, "shares_of_the_highest_filled_state_percent": {"Si 3p": 86, "Ba 5d": 8, "the rest": 6}, "shares_of_the_lowest_empty_state_percent": {"Ba 5d": 56, "Si 3p": 36, "the rest": 8}}, "structure": {"cell": {"a": 9.021, "b": 6.762, "c": 11.601}, "sites": [["Ba", "4c", 0.0141, 0.25, 0.1923], ["Ba", "4c", 0.3418, 0.25, 0.9048], ["Si", "4c", 0.1981, 0.25, 0.4666], ["Si", "4c", 0.4141, 0.25, 0.5897], ["Si", "8d", 0.1947, 0.0734, 0.6445]], "relaxed_in": "r²SCAN", "starting_structure": "a measured one from the Crystallography Open Database"}, "ground_state": {"method": "r²SCAN", "program": "our DFT code", "energy_above_hull_meV_per_atom": 0, "magnetic_order": "none"}, "notes_on_the_results": {"notes": ["The highest energy at which Ba 5p holds most of the states is −13.15 eV, and the next band begins 1.75 eV above that.", "The remaining notes are on the crystal's structure and ground state.", "The crystal's relaxation moved far from the starting structure.", "At its size, the gap in r²SCAN is typically 20 to 40% too narrow, by our tests, and can be under half the real one."]}, "run_times": {"this_property": ["Our DFT code, r²SCAN single point with density of states, 2 runs (24 atoms, 36 k-points, 240-point k-mesh for the density of states): 31 to 63 s each on 16 vCPUs.", "Of these, the runs added for the analysis of the shells used 17 vCPU-minutes.", "Of these, the runs added for the analysis of the band edges used 8.3 vCPU-minutes."]}}